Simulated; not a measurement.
{"formula": "TaV(PO4)3", "space_group": "R3c", "property": "magnetic ordering temperature, exchange couplings and magnons", "method": {"name": "r²SCAN+U (U = 1 eV on V) fit to collinear orders' energies, with a classical Monte Carlo", "program": "The DFT code and UppASD 6.0.2", "known_error": "On oxides and fluorides with a U it was mostly too low, and came within a quarter of the measured ordering temperature for 7 of 9 in our first test but only 1 of 11 in a second, where it gave 0.1 to 2 times the measured one, and it was far too high for a ferromagnetic iodide."}, "notes": ["These values belong to the calculated collinear order, which may well not be the real one, and another order would have others.", "The couplings are from the energies of collinear orders, with the relaxed crystal held. 10 runs were made, in cells of up to 68 atoms. The k-meshes have 12 to 27 points.", "The Curie–Weiss temperature is much rougher than an ordering temperature, and can have the wrong sign where couplings compete.", "With the same couplings, quantum spins S would have mean-field and Curie–Weiss temperatures (S + 1)/S times as large as these classical ones.", "With a U the couplings and magnons may still be too strong. Classical spins order too low, which can hide that in the temperature.", "The values leave out spin–orbit coupling.", "The remaining notes are on the crystal's structure and ground state.", "r²SCAN+U can choose the wrong magnetic order, or give one to a crystal that really has none.", "A U can give moments to a compound with one d electron that really has none, as it does the metal SrVO₃, and VO₂, whose ions really pair."], "caution": "Some of these results are doubtful; see the notes after them.", "structure": {"cell": {"a": 8.6, "c": 21.62}, "sites": [["Ta", "6a", 0, 0, -0.0014], ["V", "6a", 0, 0, 0.2181], ["P", "18b", 0.0561, 0.3777, 0.2775], ["O", "18b", 0.0201, 0.1931, 0.5531], ["O", "18b", 0.0357, 0.1933, 0.27], ["O", "18b", 0.1565, 0.4661, 0.6166], ["O", "18b", 0.1657, 0.467, 0.335]], "relaxed_in": "r²SCAN+U (U = 1 eV on V)", "starting_structure": "a guess, made by putting other elements into another crystal's structure, and relaxing or resizing it with learned potentials"}, "values": {"curie_temperature_K": null}, "ground_state": {"method": "r²SCAN+U", "program": "dft", "energy_above_hull_meV_per_atom": 0, "magnetic_order": "ferromagnetic", "kind_of_order_is_decided_in_this_method": false}, "notes_on_the_results": {"notes": ["The fit is too poor for any of the figures below to be given as a value. Such a misfit comes from couplings of more than two spins, from orbitals that are filled differently in different orders, or from longer couplings than could be fitted.", "They are fitted to E = −Σ J e·e over pairs of unit vectors, so a positive J favours parallel spins. There are 3 couplings, out to 8.8 Å, which take in those of longer bonds. Of the couplings, 1 is too small to tell from none, and taken as none. The fit misses the energies by 0.01 meV per spin, where those energies span 0.10 meV per spin. The spins are V 1.0 μB, by the orders' net moments.", "The chief couplings in meV, each with the first atom's number of such neighbours: V–V +0.02 (6 at 6.13 Å), 0.00 (6 at 8.75 Å).", "All of one atom's couplings add up to: V +0.12 meV.", "In the model this order is stable against every small turn, so no spiral, canting or other order lies lower.", "In a classical Monte Carlo (UppASD) it orders at 0.35 K, against 0.46 K in mean field. The Curie–Weiss temperature is +0.46 K.", "Magnons, by UppASD's linear spin-wave theory without anisotropy: their band is 0.37 meV wide, and the stiffness D of ħω = Dq² is 1.8 meV Å², the geometric mean of three principal values that run from 1.5 to 2.5. That is an exchange stiffness A of 0.00 pJ/m.", "The remaining notes are on the crystal's structure and ground state.", "The magnetic order is undecided, since the lowest states are too close to rank with confidence.", "The gap depends on the order: in r²SCAN+U and on the same k-points, another state, with opposed spins and no net moment, has a gap that is 0.15 eV wider."]}, "run_times": {"this_property": ["r²SCAN+U single point, 9 runs (spin-polarised): from 13 s (34 atoms, 3×3×3 k-mesh) to 96 s (68 atoms, 15 k-points) on 16 vCPUs (AMD EPYC), summing to 7.5 min.", "r²SCAN+U single point (34 atoms, 3×3×3 k-mesh, spin-polarised): 39 s on 4 vCPUs (AMD EPYC).", "UppASD, classical Heisenberg Monte Carlo temperature scan with the model's ground state and spin waves (2 spins and 12 couplings per cell, supercells of some thousands of spins): 12 s on 16 vCPUs (Intel Xeon).", "Together these used 2.1 vCPU-hours."]}}